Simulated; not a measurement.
{"formula": "PdPuS2", "space_group": "P2_1/c", "property": "altermagnetism and spin splitting", "method": {"name": "r²SCAN", "program": "dft", "known_error": "Its classing of a given order agreed with a second analysis for all 137 antiferromagnets in our tests, so it is as sure as the calculated order and structure."}, "notes": ["The values leave out spin–orbit coupling.", "The remaining notes are on the crystal's structure and ground state.", "A partly filled 5f shell has several states in r²SCAN, and a calculation can end in one that is up to 0.1 eV per atom above the lowest, with another gap and another ranking of the magnetic orders. In our tests, r²SCAN's volumes for metals with moments on plutonium ran from 6% too small to 10% too large.", "The moments on plutonium are the spins alone, without the orbital moment, which opposes the spin and is usually as large or larger. The real moments on plutonium, and their order, may be quite different, and in many such metals they vanish. With five 5f electrons plutonium's real moment is about 1 μB at most, and with six it is zero, so a larger spin here doesn't mean a larger real moment.", "DFT can miss strong correlation in the 5f bands of plutonium, so the real states at the Fermi level may be quite different.", "r²SCAN can give a metal moments that are too large, or that the real one lacks, and can choose the wrong order."], "structure": {"cell": {"a": 6.756, "b": 6.846, "c": 6.893, "beta": 99.75}, "sites": [["Pd", "4e", 0.2237, 0.0752, 0.2005], ["Pu", "4e", 0.2915, 0.5491, 0.1958], ["S", "4e", 0.0637, 0.6764, 0.8491], ["S", "4e", 0.4208, 0.2362, 0.9892]], "relaxed_in": "r²SCAN", "starting_structure": "a calculated one from the Alexandria database"}, "values": {"is_altermagnet": false, "largest_spin_moment_within_a_sphere_μB": 4.5, "best_other_order_less_best_altermagnet_meV_per_magnetic_atom": -28}, "ground_state": {"method": "r²SCAN", "program": "dft", "energy_above_hull_meV_per_atom": 78, "magnetic_order": "antiferromagnetic"}, "notes_on_the_results": {"notes": ["In the calculated order, spins are parallel out to 4.41 Å, and opposed in all of the Pu–Pu pairs at 4.43 Å and in none at 4.69 Å. The real crystal's pattern can be another.", "It isn't an altermagnet, since a translation takes one spin's atoms to the other's, which makes the two spins' bands the same at every k-point. Of the orders that were searched, the best altermagnet lies 28 meV per Pu higher. That compares the best order of each sort on the structure and k-points of the search's rougher runs, and so leaves out what each gains by relaxing."]}}